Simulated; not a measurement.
{"formula": "Ta4AlC3", "space_group": "P6_3/mmc", "property": "the optical frequencies, with the atoms that move in each", "method": {"name": "lattice dynamics at Γ, starting from the crystal as relaxed in AM05", "program": "VASP 6.6.1", "run_in": "AM05", "as_run": ["VASP calculated the vibrations at Γ from displacements in AM05, for the relaxed crystal."], "in_general": "The harmonic frequencies at the zone centre of the primitive cell are calculated in the ground state's own method and magnetic order, for a metal or an insulator. They leave out the longitudinal shift, anharmonicity and the rest of the zone, so they can't show that a crystal is stable. Against 15 or more crystals' measurements, r²SCAN's and HSE06's highest frequency was typically 2 or 3% off, more if soft. Our DFT code gives the force constants, or VASP the forces on displaced atoms, from which our own scripts take them. The scripts impose the crystal's symmetry and the acoustic sum rule, and find the modes.", "caveats": ["Two forms have this group. This is β, with some Ta in trigonal prisms of C, and α is calculated apart."]}, "notes": ["VASP calculated the vibrations at Γ from displacements in AM05, for the relaxed crystal."], "values": {"lowest_optical_vibration_at_Γ_in_cm⁻¹": 42, "highest_vibration_at_Γ_without_the_longitudinal_shift_in_cm⁻¹": 729}, "structure": {"cell": {"a": 3.07, "c": 24.498}, "sites": [["Ta", "4f", "1/3", "2/3", 0.0546], ["Ta", "4f", "1/3", "2/3", 0.6589], ["Al", "2c", "1/3", "2/3", 0.25], ["C", "2a", 0, 0, 0], ["C", "4e", 0, 0, 0.1099]], "relaxed_in": "AM05", "starting_structure": "a calculated one from the Materials Project"}, "notes_on_the_results": {"notes": ["Optical vibrations at Γ in cm⁻¹, each with the element that has the largest share of its kinetic energy: 42 (×2, 95% Ta), 49 (×2, 92% Ta), 63 (95% Ta), 73 (×2, 97% Ta), 96 (92% Ta), 102 (×2, 94% Ta), 110 (×2, 99% Ta), 129 (98% Ta), 132 (×2, 97% Ta), 136 (×2, 100% Ta), 166 (96% Ta), 182 (99% Ta), 185 (×2, 93% Al), 185 (×2, 92% Al), 206 (99% Ta), 211 (100% Ta), 344 (93% Al), 347 (93% Al), 577 (95% C), 579 (×2, 96% C), 580 (×2, 96% C), 581 (95% C), 644 (×2, 98% C), 644 (×2, 98% C), 656 (×2, 97% C), 657 (×2, 97% C), 667 (98% C), 668 (98% C), 727 (99% C), 729 (99% C).", "Each element's frequency in cm⁻¹, if one of its atoms moved in every primitive cell, all in step, with the other atoms held, as a root mean square over sites and directions: Ta 150, Al 243 and C 630. That leaves out the forces between an atom and its own copies, the nearest 3.1 Å away, so an atom that moved alone could be far faster. The root mean square of all the frequencies at Γ, with the three acoustic ones as zero, is 409 cm⁻¹."]}, "run_times": {"this_calculation": ["VASP, AM05 forces in one displaced cell for Γ phonons, 9 runs (16 atoms, 512 k-points): 7.4 to 25 min each on 16 vCPUs, summing to 2.8 h."]}}